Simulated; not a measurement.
{"formula": "RbMgRu2O8", "space_group": "P-3", "property": "relaxed structure and formation energy", "method": {"name": "r²SCAN", "program": "dft", "known_error": "On oxides and halides in our tests, it missed measured formation enthalpies by 0.07 eV per atom and volumes by 1% on average. Its competing phases and elements may have used any of our builds. Put on one zero, their energies agreed within 0.13 meV per atom in nine of ten, but about one magnetic run in fifty ended in another state."}, "notes": ["A learned potential took the relaxation's first steps, and DFT finished it. No distortion of lower symmetry was looked for, except any that an order of spins or orbitals brings, so the crystal may be unstable against one.", "The hull is built from a list of measured and predicted phases of these elements, in the same method. Most of those were relaxed by a learned potential and then loosely by DFT, which in a few left the potential's cell as it was.", "In our tests the cohesive energies of 22 transition metals missed by 0.4 eV per atom on average, and a compound carries its elements' errors in proportion.", "The states at the Fermi level are averaged over about 0.1 eV.", "A label such as O1 counts that element's sites, in the structure's order.", "The formation energy is relative to bcc Rb, hcp Mg, hcp Ru and O₂ molecules.", "Our list of phases has no other structure of this formula, so none was compared.", "Without a U, r²SCAN can turn an insulating oxide or halide with moments into a metal.", "The calculation leaves out spin–orbit coupling, which is strong on Ru, and can change or remove the moments, and with them the order and any gap.", "r²SCAN can give a metal moments that are too large, or that the real one lacks, and can choose the wrong order."], "caution": "Some of these results are doubtful; see the notes after them.", "values": {"formation_energy_eV_per_atom": -1.358, "energy_above_hull_meV_per_atom": 75, "cohesive_energy_eV_per_atom": 4.51, "band_gap_eV": 0.0, "states_at_fermi_level_per_eV_per_atom": 0.71, "unenhanced_sommerfeld_coefficient_mJ_per_K2_per_mol_of_atoms": 1.68, "density_g_per_cm3": 3.67, "volume_Å3_per_atom": 16.61, "magnetic_order": "ferromagnetic", "kind_of_order_is_decided_in_this_method": false, "net_moment_μB_per_formula_unit": 3.0, "dimensions_of_bonding": 3, "is_polar": false, "nearest_neighbours_Å": {"Ru–O": 1.73, "Mg–O": 2.06, "Rb–O": 3.12}, "neighbours": {"Rb": "12 O (6 at 3.12 and 6 at 3.17 Å) [distorted RbO₁₂ cuboctahedron]", "Mg": "6 O at 2.06 Å [MgO₆ octahedron]", "Ru": "4 O (1 at 1.73 and 3 at 1.75 Å) [RuO₄ tetrahedron]", "O1": "1 Ru at 1.73 Å and 3 Rb at 3.17 Å", "O2": "1 Ru at 1.75 Å, 1 Mg at 2.06 Å and 1 Rb at 3.12 Å"}, "shortest_distances_of_other_pairs_Å": {"Mg–Ru": 3.61, "Rb–Ru": 3.79, "Rb–Mg": 3.89}, "lowest_mixture_of_other_formulas": [{"formula": "RbRuO4", "space_group": "I4_1/a", "share_of_atoms": 0.5, "formation_energy_eV_per_atom": -1.221, "structure_is_by_analogy": true}, {"formula": "MgRu2O6", "space_group": "P4_2/mnm", "share_of_atoms": 0.375, "formation_energy_eV_per_atom": -1.529, "structure_is_from": "OQMD"}, {"formula": "MgO", "space_group": "Fm-3m", "share_of_atoms": 0.083, "formation_energy_eV_per_atom": -2.973, "structure_is_from": "the Materials Project"}, {"formula": "O2", "space_group": "C2/m", "share_of_atoms": 0.042, "formation_energy_eV_per_atom": -0.028, "structure_is_from": "the Materials Project"}], "energy_above_that_mixture_meV_per_atom": 75}, "structure": {"cell": {"a": 5.441, "c": 7.771}, "sites": [["Rb", "1a", 0, 0, 0], ["Mg", "1b", 0, 0, 0.5], ["Ru", "2d", "1/3", "2/3", 0.2724], ["O", "2d", "1/3", "2/3", 0.05], ["O", "6g", 0.07, 0.3308, 0.341]], "relaxed_in": "r²SCAN", "before_relaxation": {"source": "a calculated one from the Alexandria database", "space_group": "P-3", "cell": {"a": 5.625, "c": 8.022}, "sites": [["Rb", "1a", 0, 0, 0], ["Mg", "1b", 0, 0, 0.5], ["Ru", "2d", "1/3", "2/3", 0.2739], ["O", "2d", "1/3", "2/3", 0.0549], ["O", "6g", 0.0954, 0.3292, 0.3421]]}}, "notes_on_the_results": {"notes": ["Through its 6 O, Mg shares corners with 6 Ru. Through its 4 O, Ru shares corners with 3 Mg. That count leaves out Rb.", "The magnetic order is undecided, since the lowest states are too close to rank with confidence.", "A distortion to a lower symmetry strains the crystal by up to 0.7% and shifts atoms by up to 0.05 Å, which is averaged out in the structure that is given.", "Its Fermi level lies about 0.1 eV below a gap of about 0.6 eV, with 1 hole between them for every 12 atoms."]}, "run_times": {"relaxation_and_ground_state": ["The learned potential PET-MAD, first guess at the structure, which DFT may not use (12 atoms): 15 s on 4 vCPUs (AMD EPYC).", "r²SCAN single point, 5 runs (12 atoms): from 10 s (48 k-points, spin-polarised) to 27 s (144 k-points, spin-polarised, light settings) on 4 vCPUs (Intel Xeon), summing to 79 s.", "r²SCAN single point, 19 runs (spin-polarised): from 10 s (24 atoms, 72 k-points, light settings) to 55 s (24 atoms, 224 k-points) on 16 vCPUs, summing to 6.6 min.", "r²SCAN relaxation, 3 runs (12 atoms, spin-polarised): from 22 s (192 k-points, 8 steps) to 61 s (210 k-points, 13 steps) on 16 vCPUs (Intel Xeon), summing to 2.2 min.", "r²SCAN single point with band energies, 3 runs (12 atoms, 486 k-points, spin-polarised): from 21 s (bands at 59 k-points) to 76 s (bands at 580 k-points) on 16 vCPUs, summing to 2.3 min.", "Together these used 3.1 vCPU-hours."]}}